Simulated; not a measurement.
{"material": "amorphous SiO₂/largely crystalline HfO₂ with an oxide layer of 50% La and 50% Lu, at 3.6×10¹⁴ cations/cm²", "family": "thinner and thicker dipole layers between amorphous silica and largely crystalline hafnia", "design": {"dopant": "Lu", "codopant": "La", "share": 50, "cations": 4}, "added_cations_1e14_per_cm2": {"La": 1.81, "Lu": 1.81}, "method": "Learned potentials made this structure. NEP89 quenched the two films, and PET-MAD relaxed them, and then, with every mass set to 25 u, melted the middle of the stack at 5000 K, held it at 3200 K for 4.5 ps, cooled it to 1400 K in 9 ps and then to 100 K, and relaxed it. r²SCAN at 500 eV (PAW, Γ point, dipole correction) then relaxed it for up to 12 steps, towards 0.12 eV/Å. Atoms tagged 0 stayed where the potentials put them, and those tagged 2 moved as one body. The undoped stacks' and crystalline oxides' values were calculated beforehand in the DFT code, with the same PAW files. A threshold shift is the vacuum step of a blank, which is the same stack with a layer of HfO₂, less this stack's. The blank's layer has as many cations as this one. What HSE06 adds to the blank is taken from a blank with eight. No cell was tested for whether bonds still join the silica to the hafnia.", "check_against_measurements": "At this dose the method failed its check. With La, Al and Y, mean shifts from the blank were 0.165 V off, where predicting no shift gives 0.166, though the three came out in the measured order. From the stack with no layer, which wasn't the check's zero, they were 0.05 V off. The measured values were interpolated or scaled from other doses, and the other elements and quantities are unchecked at this one. Measured with La alone, in other stacks: −55 mV for each 10¹⁴/cm² (Suarez-Segovia et al., IEEE Electron Device Letters), and −0.35 V from a cap of unknown dose (Sato et al., VLSI Symposium 2008). No measured shift was compared for Lu.", "limits": "There is no silicon channel, gate metal or fixed charge, and the layer was put at the interface by hand. The potentials have no explicit long-range electrostatics. PET-MAD's energies favour large dipoles more than r²SCAN's do, so it probably exaggerates differences between layers. The slab's free faces can set its gap. The melt's height is fixed by an assumed volume for each oxide, which the added thickness mostly repeats.", "note": "This is one small glass. Its step scatters from glass to glass by 0.6 to 1.2 V, depending on the layer, so only the mean of many is a prediction. A state's shares are as the DFT code divides it among the atoms, and another division would give other shares.", "zero_of_the_shifts": "The blank only adds HfO₂ to HfO₂, which should shift nothing, yet its vacuum step lies 0.21 ± 0.05 V from that of the stack with no layer, for an unknown cause. So the zero of these shifts is unsure by about that much, and those from the blank were mostly more negative than the measured ones.", "threshold_shift_of_all_cells_V": {"mean": -0.319, "standard_error": 0.07, "cells": 128, "mean_from_the_stack_with_no_layer": -0.106}, "r2SCAN": {"vacuum_step_hafnia_less_silica_eV": -1.098, "slab_gap_eV": 4.364, "highest_filled_state_shares": {"O": 0.96, "Si": 0.0, "Hf": 0.04, "Lu": 0.0, "La": 0.0}, "lowest_empty_state_shares": {"O": 0.54, "Si": 0.01, "Hf": 0.29, "Lu": 0.12, "La": 0.04}, "threshold_shift_V": -0.498, "largest_force_left_eV_per_angstrom": 0.114, "dopants": {"La": {"effective_coordination_number": 5.91, "oxygen_bond_angstrom": 2.492, "share_of_its_oxygens_on_Si": 0.43, "share_of_its_oxygens_on_Hf": 0.86}, "Lu": {"effective_coordination_number": 5.33, "oxygen_bond_angstrom": 2.248, "share_of_its_oxygens_on_Si": 0.1, "share_of_its_oxygens_on_Hf": 1.0}}, "Si_O_Si_bridges": 44, "oxygens_on_one_Si": 9, "O_O_bonds": 0}, "structure_from_the_learned_potentials": {"cell_angstrom": [10.5, 10.5, 28.0], "elements": "O O Si O O O O O O Si Si O Si Si Si O O O Si O O O Si O O O Si Si O O Si O O O Si O Si O O Si O O O O O Si O Si O Si Si O O Si Si Si O O O O O Si O O O O Si Si O O O O Hf O O Hf Hf O O Hf O O O Hf O O O O O O O O O Hf O O O Hf Hf O O Hf O Hf O O Hf O Hf O Hf O O O Hf O Hf Hf O O O O O Hf Hf O Hf Hf Hf Hf O O O O O O Hf O O O O Hf O O Lu La La O O O O Lu O O", "tags": "0111101110000010111110111110000101101110001000100110001101101110110101012112212111112221121122221122211112222121211112222211211211111122112222221111111111", "positions_angstrom": [[4.499, 5.243, 8.232], [2.067, 2.571, 9.725], [7.123, 3.385, 11.176], [7.607, 7.163, 10.973], [8.21, 6.424, 13.245], [5.368, 9.921, 8.062], [7.845, 3.874, 14.636], [9.787, 0.275, 10.316], [9.86, 6.014, 11.055], [0.792, 3.009, 8.882], [7.914, 2.068, 6.608], [8.447, 5.785, 8.741], [2.76, 0.124, 5.868], [0.438, 2.083, 6.098], [8.802, 6.753, 9.996], [2.792, 8.955, 5.454], [5.251, 5.631, 15.485], [9.488, 8.163, 9.515], [3.958, 5.607, 14.478], [8.235, 4.202, 11.997], [0.933, 8.893, 11.072], [0.823, 3.657, 5.713], [4.726, 7.104, 11.93], [5.976, 0.896, 10.052], [8.925, 8.988, 12.058], [7.946, 2.143, 10.588], [2.546, 2.797, 13.866], [3.788, 9.513, 8.255], [1.086, 4.467, 8.164], [6.609, 2.054, 5.603], [2.963, 7.455, 6.285], [4.981, 6.547, 10.44], [4.731, 3.863, 5.978], [6.067, 2.626, 12.171], [4.909, 5.08, 9.789], [4.02, 1.155, 5.449], [2.953, 2.998, 10.965], [4.463, 5.859, 12.965], [5.961, 7.95, 12.484], [8.201, 5.135, 7.284], [9.337, 1.757, 5.855], [6.716, 5.608, 6.715], [9.914, 1.867, 12.429], [8.079, 3.522, 7.312], [2.84, 0.066, 7.487], [6.01, 0.874, 8.478], [6.304, 4.251, 10.074], [5.057, 2.26, 6.136], [9.622, 5.495, 6.514], [9.484, 1.779, 10.873], [5.364, 1.279, 11.484], [3.342, 8.028, 7.762], [1.396, 0.926, 5.408], [5.08, 5.308, 6.703], [2.534, 9.222, 11.23], [9.214, 5.417, 12.413], [7.493, 1.018, 7.799], [3.364, 7.989, 11.919], [9.9, 2.869, 16.314], [1.676, 6.366, 6.302], [3.734, 4.335, 10.577], [7.623, 7.923, 12.591], [10.112, 2.957, 9.94], [4.261, 6.503, 5.904], [3.296, 9.584, 9.841], [2.76, 6.58, 14.954], [0.707, 5.04, 6.651], [9.873, 9.203, 10.7], [0.707, 1.94, 7.68], [2.166, 3.254, 12.356], [5.08, 1.998, 7.748], [3.878, 1.726, 11.151], [9.043, 4.686, 21.053], [3.693, 1.964, 16.829], [0.256, 7.953, 14.107], [3.792, 2.099, 22.159], [7.292, 2.1, 22.161], [7.201, 7.284, 16.702], [5.541, 6.048, 22.534], [0.711, 6.308, 14.989], [2.596, 9.734, 17.867], [5.046, 8.423, 17.34], [10.486, 10.313, 16.541], [9.448, 8.26, 16.805], [0.288, 8.823, 20.777], [9.044, 3.244, 22.583], [3.791, 8.822, 20.774], [7.96, 9.724, 16.982], [5.424, 0.033, 12.439], [3.795, 6.1, 20.575], [9.338, 6.446, 15.788], [1.074, 7.686, 16.582], [7.286, 8.821, 20.776], [9.036, 9.935, 21.061], [7.289, 6.102, 20.575], [9.037, 0.8, 22.533], [1.937, 4.521, 18.979], [1.202, 6.439, 18.279], [5.539, 9.938, 21.064], [7.296, 3.572, 20.767], [2.041, 3.242, 22.577], [1.99, 0.709, 16.813], [3.748, 1.733, 13.978], [9.575, 2.867, 14.282], [9.938, 7.585, 18.478], [0.292, 6.103, 20.574], [5.544, 4.688, 21.052], [5.54, 0.803, 22.54], [0.288, 7.345, 22.164], [5.423, 4.212, 18.904], [3.79, 7.346, 22.163], [5.611, 0.304, 15.213], [9.036, 8.49, 22.588], [7.087, 4.764, 17.048], [7.538, 5.766, 15.341], [3.176, 6.684, 17.765], [7.397, 3.449, 18.481], [0.29, 2.099, 22.157], [2.039, 6.046, 22.53], [3.794, 3.57, 20.765], [2.04, 0.8, 22.53], [0.288, 0.851, 20.574], [8.808, 1.11, 14.751], [8.793, 1.066, 16.807], [7.286, 7.346, 22.164], [1.21, 2.229, 14.585], [0.105, 3.46, 18.131], [2.039, 9.934, 21.058], [6.354, 9.009, 15.806], [3.188, 8.315, 16.486], [4.551, 8.478, 14.846], [9.078, 4.573, 18.949], [1.504, 2.016, 18.299], [9.078, 2.071, 18.561], [3.797, 0.851, 20.576], [2.039, 8.489, 22.586], [4.083, 10.186, 13.866], [6.949, 2.006, 17.14], [7.287, 0.852, 20.577], [0.292, 3.572, 20.763], [5.537, 8.493, 22.592], [2.043, 4.686, 21.052], [9.04, 6.048, 22.532], [5.542, 3.246, 22.578], [5.462, 6.31, 17.74], [5.595, 2.56, 15.339], [0.26, 10.133, 13.8], [2.434, 9.984, 15.204], [10.311, 4.906, 13.532], [7.554, 8.538, 14.212], [0.717, 5.109, 16.898], [3.458, 2.94, 18.657], [2.473, 10.27, 12.474], [3.289, 4.103, 14.585]]}, "structure_after_r2SCAN": {"cell_angstrom": [10.5, 10.5, 28.0], "elements": "O O Si O O O O O O Si Si O Si Si Si O O O Si O O O Si O O O Si Si O O Si O O O Si O Si O O Si O O O O O Si O Si O Si Si O O Si Si Si O O O O O Si O O O O Si Si O O O O Hf O O Hf Hf O O Hf O O O Hf O O O O O O O O O Hf O O O Hf Hf O O Hf O Hf O O Hf O Hf O Hf O O O Hf O Hf Hf O O O O O Hf Hf O Hf Hf Hf Hf O O O O O O Hf O O O O Hf O O Lu La La O O O O Lu O O", "tags": "0111101110000010111110111110000101101110001000100110001101101110110101012112212111112221121122221122211112222121211112222211211211111122112222221111111111", "positions_angstrom": [[4.499, 5.243, 8.232], [2.07, 2.562, 9.712], [7.139, 3.416, 11.155], [7.628, 7.195, 10.939], [8.248, 6.466, 13.193], [5.368, 9.921, 8.062], [7.879, 3.977, 14.594], [9.799, 0.307, 10.288], [9.891, 6.044, 11.01], [0.792, 3.009, 8.882], [7.914, 2.068, 6.608], [8.447, 5.785, 8.741], [2.76, 0.124, 5.868], [0.438, 2.083, 6.098], [8.819, 6.781, 9.965], [2.792, 8.955, 5.454], [5.246, 5.661, 15.46], [9.497, 8.196, 9.483], [3.96, 5.668, 14.451], [8.256, 4.243, 11.96], [0.932, 8.933, 11.054], [0.823, 3.657, 5.713], [4.735, 7.143, 11.904], [6.004, 0.916, 10.044], [8.919, 9.034, 12.025], [7.958, 2.168, 10.573], [2.566, 2.852, 13.843], [3.788, 9.513, 8.255], [1.086, 4.467, 8.164], [6.609, 2.054, 5.603], [2.963, 7.455, 6.285], [4.993, 6.57, 10.419], [4.731, 3.863, 5.978], [6.096, 2.657, 12.164], [4.906, 5.1, 9.788], [4.02, 1.155, 5.449], [2.957, 3.019, 10.943], [4.487, 5.9, 12.942], [5.973, 7.996, 12.429], [8.201, 5.135, 7.284], [9.337, 1.757, 5.855], [6.716, 5.608, 6.715], [9.937, 1.894, 12.409], [8.079, 3.522, 7.312], [2.84, 0.066, 7.487], [6.01, 0.874, 8.478], [6.298, 4.263, 10.056], [5.057, 2.26, 6.136], [9.622, 5.495, 6.514], [9.493, 1.804, 10.862], [5.386, 1.315, 11.47], [3.342, 8.028, 7.762], [1.396, 0.926, 5.408], [5.08, 5.308, 6.703], [2.536, 9.244, 11.212], [9.246, 5.453, 12.368], [7.493, 1.018, 7.799], [3.361, 8.006, 11.889], [9.927, 2.957, 16.263], [1.676, 6.366, 6.302], [3.719, 4.368, 10.566], [7.634, 7.958, 12.546], [10.112, 2.988, 9.934], [4.261, 6.503, 5.904], [3.302, 9.603, 9.829], [2.783, 6.667, 14.914], [0.707, 5.04, 6.651], [9.874, 9.233, 10.674], [0.707, 1.94, 7.68], [2.166, 3.277, 12.329], [5.08, 1.998, 7.748], [3.907, 1.768, 11.123], [9.096, 4.804, 20.995], [3.743, 2.035, 16.779], [0.296, 8.017, 14.016], [3.845, 2.217, 22.101], [7.345, 2.218, 22.103], [7.192, 7.359, 16.655], [5.594, 6.166, 22.476], [0.732, 6.387, 14.926], [2.595, 9.824, 17.82], [5.056, 8.511, 17.299], [10.511, 10.403, 16.469], [9.482, 8.357, 16.765], [0.341, 8.94, 20.719], [9.098, 3.361, 22.525], [3.844, 8.939, 20.716], [7.981, 9.814, 16.946], [5.454, 0.06, 12.409], [3.849, 6.218, 20.517], [9.366, 6.565, 15.728], [1.083, 7.767, 16.52], [7.339, 8.938, 20.718], [9.089, 10.052, 21.002], [7.343, 6.219, 20.517], [9.09, 0.918, 22.475], [1.97, 4.617, 18.913], [1.22, 6.518, 18.217], [5.592, 10.056, 21.005], [7.349, 3.689, 20.709], [2.094, 3.359, 22.519], [2.018, 0.802, 16.753], [3.781, 1.803, 13.92], [9.588, 2.938, 14.258], [9.961, 7.692, 18.435], [0.345, 6.22, 20.516], [5.597, 4.806, 20.994], [5.594, 0.921, 22.482], [0.342, 7.463, 22.105], [5.468, 4.314, 18.845], [3.843, 7.464, 22.105], [5.646, 0.376, 15.155], [9.089, 8.607, 22.53], [7.152, 4.862, 16.991], [7.576, 5.884, 15.282], [3.183, 6.781, 17.721], [7.447, 3.559, 18.42], [0.343, 2.216, 22.099], [2.093, 6.164, 22.472], [3.847, 3.688, 20.707], [2.093, 0.917, 22.472], [0.341, 0.969, 20.516], [8.796, 1.194, 14.716], [8.816, 1.148, 16.763], [7.34, 7.463, 22.106], [1.244, 2.264, 14.573], [0.146, 3.543, 18.076], [2.093, 10.051, 21.0], [6.375, 9.092, 15.779], [3.202, 8.401, 16.445], [4.577, 8.545, 14.81], [9.134, 4.668, 18.889], [1.558, 2.108, 18.234], [9.128, 2.159, 18.507], [3.851, 0.969, 20.518], [2.093, 8.606, 22.528], [4.111, 10.246, 13.839], [6.98, 2.102, 17.104], [7.34, 0.969, 20.519], [0.345, 3.689, 20.705], [5.59, 8.61, 22.534], [2.097, 4.803, 20.994], [9.093, 6.166, 22.474], [5.596, 3.363, 22.52], [5.47, 6.372, 17.675], [5.641, 2.644, 15.284], [0.303, 10.216, 13.751], [2.464, 10.069, 15.164], [10.344, 4.958, 13.492], [7.541, 8.53, 14.186], [0.741, 5.196, 16.826], [3.502, 3.016, 18.602], [2.498, 10.309, 12.435], [3.268, 4.174, 14.554]]}, "run_times": ["melt and quench of 2 cells with the learned potential PET-MAD, 64 runs (154 atoms): 2,233 to 4,545 s each on 4 vCPUs (AMD EPYC, Intel Xeon).", "r²SCAN relaxation, 128 runs (154 atoms): 103 to 852 s each on 16 vCPUs (AMD EPYC, Intel Xeon).", "HSE06 single point, 4 runs (154 atoms): 422 to 694 s each on 16 vCPUs (AMD EPYC)."]}